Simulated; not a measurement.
{"formula": "TlSrSeBr", "space_group": "R3m", "property": "one free layer's structure and bands, and the energy to peel it off the crystal", "method": {"name": "r²SCAN+rVV10", "program": "dft", "known_error": "In our tests its exfoliation energies lay within the wide scatter of measurements for three crystals and 35% under the one measurement for a fourth, the gaps of 11 monolayers were on average a fifth narrower than tunnelling spectra give on a substrate (which itself narrows them), and the ionisation energies of three dichalcogenides were within 0.15 eV of the usual values on a substrate, so that with the narrow gaps their affinities came out 0.4 to 0.6 eV too large, while wide-gap BN's ionisation energy was 1.5 eV too small."}, "notes": ["A layer's two faces differ, and the crystal's layers all point one way, so the free layer's energy includes that of the field across it, which the crystal lacks.", "Here k is in the reciprocal vectors of the layer's cell.", "The layer is polar, so its ionisation energies and affinities are for its lower face and then its upper one, by the heights in its structure.", "The layer's values leave out spin–orbit coupling, which can narrow a gap by up to about 1 eV, and move its edges, where they have Tl states.", "The layer was relaxed with about 14 Å of vacuum between its images, keeping its symmetry, and wasn't tested for distortions or unstable vibrations. Its cell is converged to about 0.3% by its stress, with any steps made between relaxations in fixed cells.", "The space group and the ground state are the bulk crystal's, as are the sizes of the errors in the later notes, though their warnings about the method hold for the layer too.", "The remaining notes are on the crystal's structure and ground state.", "Without spin–orbit coupling, the gap in r²SCAN+rVV10 of a halide of Tl or Pb is typically about 10% too narrow.", "With spin–orbit coupling a gap in r²SCAN+rVV10 is usually too narrow, so it needn't be nearer the real one than the gap without."], "caution": "Some of these results are doubtful; see the notes after them.", "structure": {"free_layer": {"layer_group_in_its_standard_setting": "p3m1", "cell": {"a": 4.392, "b": 4.392, "gamma": 120.0}, "columns": ["element", "x", "y", "height_Å"], "atoms": [["Tl", 0.0, 0.0, 2.581], ["Sr", 0.3333, 0.6667, -0.934], ["Se", 0.6667, 0.3333, 0.867], ["Br", 0.0, 0.0, -2.581]], "relaxed_in": "r²SCAN+rVV10"}, "bulk_crystal": {"cell": {"a": 4.411, "c": 24.059}, "sites": [["Tl", "3a", 0, 0, 0], ["Sr", "3a", 0, 0, 0.1881], ["Se", "3a", 0, 0, 0.591], ["Br", "3a", 0, 0, 0.7811]], "relaxed_in": "r²SCAN+rVV10", "starting_structure": "a calculated one from the Alexandria database"}}, "values": {"exfoliation_energy_meV_per_Å2": 20.1, "exfoliation_energy_meV_per_atom": 85, "exfoliation_energy_without_relaxing_the_layer_meV_per_Å2": 24.6, "exfoliation_energy_from_a_better_stacking_meV_per_Å2": 21.0, "layer_band_gap_eV": 2.95, "layer_gap_is_direct": null, "layer_least_direct_gap_eV": 2.98, "layer_least_direct_gap_at": "Γ", "layer_ionisation_energy_eV": [6.8, 5.02], "layer_electron_affinity_eV": [3.85, 2.07], "layer_step_in_vacuum_level_eV": 1.78, "layer_magnetic_order": "none", "layer_thickness_between_outermost_nuclei_Å": 5.16, "layer_strain_when_freed_percent": -0.4, "layer_spacing_in_the_crystal_Å": 8.02, "shortest_contact_between_layers_Å": 3.75}, "ground_state": {"method": "r²SCAN+rVV10", "program": "dft", "energy_above_hull_meV_per_atom": 33, "magnetic_order": "none"}, "notes_on_the_results": {"notes": ["By an estimate from runs of rigid layers, the crystal would gain 0.8 meV/Å² by sliding its layers to another stacking.", "The layer's gap comes out indirect, with its valence top at a point near k = (0.07, 0.04) and its conduction bottom at Γ, but by under 0.1 eV, too little for the method to settle.", "The layer's gap in HSE06 isn't given, since that is set up only for a layer with a gap of its own whose two faces' vacuum levels differ by under 0.5 eV.", "In the DFT code's r²SCAN+rVV10, with no dipole correction, the layer's gap is 2.82 eV with spin–orbit coupling and 3.02 eV without. Without the dipole correction, the field of the layer's images can move both these results, so neither can be set against the 2.95 eV that it has with that correction.", "The gap with spin–orbit coupling isn't given as a value, since its run lacks a dipole correction.", "The shortest contact between the crystal's layers is Tl–Br, which may be partly a chemical bond, unlike those in the van der Waals crystals of our tests."]}, "run_times": {"this_property": ["r²SCAN+rVV10 single point, 7 runs (4 atoms): from 5 s to 11 s (both of those: 100 k-points) on 4 vCPUs (Intel Xeon), summing to 51 s.", "r²SCAN+rVV10 relaxation in a fixed cell, 3 runs (4 atoms, 25 k-points, cell with vacuum, 5 steps): 10 to 12 s each on 4 vCPUs (Intel Xeon), summing to 32 s.", "r²SCAN+rVV10 single point with band energies, 4 runs (4 atoms, 36 k-points, cell with vacuum): from 11 s (bands at 19 k-points) to 20 s (bands at 51 k-points) on 4 vCPUs (Intel Xeon), summing to 61 s.", "r²SCAN+rVV10+SOC single point with band energies (4 atoms, 25 k-points, bands at 11 k-points, cell with vacuum): 16 s on 4 vCPUs (Intel Xeon).", "r²SCAN+rVV10+SOC single point with band energies (4 atoms, 25 k-points, with a search for the band edges over many further k-points, cell with vacuum): 4 s on 16 vCPUs (AMD EPYC).", "Together these used 12 vCPU-minutes."]}}